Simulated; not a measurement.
{"formula": "Cr2C", "space_group": "Pbcn", "property": "relaxed structure and formation energy", "method": {"name": "r²SCAN", "program": "dft", "known_error": "On magnetic metals in our tests, it missed measured formation enthalpies by 0.08 eV per atom and volumes by 2% on average. Its competing phases and elements may have used any of our builds. Put on one zero, their energies agreed within 0.13 meV per atom in nine of ten, but about one magnetic run in fifty ended in another state."}, "notes": ["A learned potential took the relaxation's first steps, and DFT finished it. No distortion of lower symmetry was looked for, except any that an order of spins or orbitals brings, so the crystal may be unstable against one.", "The hull is built from a list of measured and predicted phases of these elements, in the same method. Most of those were relaxed by a learned potential and then loosely by DFT, which in a few left the potential's cell as it was.", "In our tests the cohesive energies of 22 transition metals missed by 0.4 eV per atom on average, and a compound carries its elements' errors in proportion.", "The states at the Fermi level are averaged over about 0.1 eV.", "r²SCAN puts the magnetic metals Cr, Fe and Co too low in energy beside many of their compounds, so one that has been made can seem unstable, most of all where that element is among its competing phases. In our tests, the formation energies of CoSb, Co₂P, Zr₂Co, HfCo₂, FeGe, FeSi and Cr₃Si lay about 0.1 to 0.2 eV per atom above measured ones, but those of Pt's alloys with Cr or Fe (CrPt₃, FePt, FePt₃ and Fe₃Pt) lay about as far below.", "r²SCAN can give a metal moments that are too large, or that the real one lacks, and can choose the wrong order."], "caution": "Some of these results are doubtful; see the notes after them.", "structure": {"cell": {"a": 4.524, "b": 5.611, "c": 4.99}, "sites": [["Cr", "8d", 0.2381, 0.103, 0.0741], ["C", "4c", 0, 0.3558, 0.25]], "relaxed_in": "r²SCAN", "before_relaxation": {"source": "a calculated one from the Alexandria database", "space_group": "Pbcn", "cell": {"a": 4.338, "b": 5.58, "c": 4.89}, "sites": [["Cr", "8d", 0.2417, 0.1162, 0.0762], ["C", "4c", 0, 0.373, 0.25]]}}, "values": {"formation_energy_eV_per_atom": 0.002, "energy_above_hull_meV_per_atom": 5, "cohesive_energy_eV_per_atom": 4.86, "band_gap_eV": 0.0, "states_at_fermi_level_per_eV_per_atom": 0.49, "unenhanced_sommerfeld_coefficient_mJ_per_K2_per_mol_of_atoms": 1.15, "density_g_per_cm3": 6.08, "volume_Å3_per_atom": 10.56, "magnetic_order": "antiferromagnetic", "kind_of_order_is_decided_in_this_method": true, "net_moment_μB_per_formula_unit": 0.0, "dimensions_of_bonding": 3, "is_polar": false, "nearest_neighbours_Å": {"Cr–C": 1.99}, "neighbours": {"Cr": "3 C (1 at 1.99 and 2 at 2.02 Å) and 12 Cr at 2.55 to 2.99 Å", "C": "6 Cr (2 at 1.99 and 4 at 2.02 Å) [CCr₆ octahedron, angles 85 to 97°]"}, "lowest_mixture_of_other_formulas": [{"formula": "Cr3C2", "space_group": "Pnma", "share_of_atoms": 0.833, "formation_energy_eV_per_atom": -0.004, "structure_is_from": "the Materials Project"}, {"formula": "Cr", "share_of_atoms": 0.167}], "energy_above_that_mixture_meV_per_atom": 5}, "notes_on_the_results": {"notes": ["Through its 3 C, Cr shares an edge with 1 Cr, and corners with 13 Cr (Cr–C–Cr 86 to 177°).", "The formation energy is relative to antiferromagnetic bcc Cr and graphite.", "Learned potentials relaxed some other structures of this formula and put them higher, and DFT didn't calculate them, so one may still be lower."]}, "run_times": {"relaxation_and_ground_state": ["The learned potential PET-OMat, first guess at the structure, which DFT may not use (12 atoms): 7 s on 4 vCPUs (AMD EPYC).", "r²SCAN single point, 4 runs (12 atoms): from 11 s (72 k-points, spin-polarised) to 24 s (756 k-points) on 4 vCPUs (AMD EPYC), summing to 64 s.", "r²SCAN single point, 26 runs (spin-polarised): from 9 s (12 atoms, 336 k-points, light settings) to 33 s (12 atoms, 756 k-points) on 16 vCPUs (AMD EPYC), summing to 7.2 min.", "r²SCAN relaxation, 12 runs (12 atoms): from 10 s (336 k-points, 6 steps) to 64 s (300 k-points, spin-polarised, 13 steps) on 16 vCPUs (AMD EPYC), summing to 6.8 min.", "r²SCAN single point, 21 runs (12 atoms, 384 k-points, spin-polarised, light settings): 1.7 to 8.6 min each on 16 vCPUs, summing to 91 min.", "r²SCAN single point with band energies (12 atoms, 672 k-points, bands at 305 k-points, spin-polarised): 49 s on 16 vCPUs (AMD EPYC).", "Together these used 28 vCPU-hours."]}}